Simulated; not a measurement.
{"film": "amorphous In–Ga–Zn oxide (In:Ga:Zn = 2:3:1)", "defect": "one added H", "method": "Plane-wave PAW DFT in VASP 6.6.1, with the potentials In_d, Ga_d_GW, Zn, O and H, at 450 eV, in a periodic amorphous cell of about 72 metal atoms, made self-consistent at the one k-point (¼, ¼, ¼). Each run begins with a rough one in PBEsol, which in a charged cell gives a BRMIX warning, as it starts from neutral atoms. Every run is a single point at a structure that r²SCAN relaxed in our DFT code, in a cell that a learned potential had quenched. A defect's structure is a minimum from a search about one site. It needn't be the lowest there, nor its charge the stable one. The cell has one defect for about 100 O, and a uniform background cancels any charge. Its O are matched to the perfect film's by the least movement, which also names any vacant site, and a distance from the defect is from the nearest of that site and its H. r²SCAN and LAK are meta-GGAs, and HSE06 is a screened hybrid. A quadrupole coupling, as NMR sees it, is C_Q = eQV_zz/h, where V_zz is the largest principal value in size of the electric field gradient at the nucleus, with the atoms at rest and no spin. η is that tensor's asymmetry, from 0 to 1, and near 1 the sign of C_Q means little. Q is 2.85783 for ²H, −25.58 for ¹⁷O, 772 for ¹¹⁵In, 107 for ⁷¹Ga and 122 for ⁶⁷Zn, in mb (Pyykkö, Mol. Phys. 116, 1328, 2018), the last good to 8%. The cores are frozen, so their polarisation is left out. The atoms described are any H, any hydroxyl's O, the nearest metal to any H on metal and, where electrons are trapped, the nearby metal or pair of metals whose spheres gain most s electrons in r²SCAN. Beside an H, those must also match the metals that hold the electrons in our DFT code. If that leaves no O or no metal, the most changed one is added, which is that within 4 Å whose 1s level the defect moves most, up or down. In, Ga and Zn count as bonded to O within 2.65, 2.35 and 2.5 Å, and to H within 2.45, 2.2 and 2.25, and H to O within 1.3.", "film's_making": "The film is modelled by 8 cubic, periodic and stoichiometric cells of 174 atoms, with no surface and no hydrogen of their own. A learned potential cooled each from a melt, at 10 K/ps from 1,900 to 700 K, at no pressure. r²SCAN relaxed the cells to zero pressure, though a cube keeps a shear stress of about 1 GPa, and aged them: it put a vacancy (neutral, and +2) or a proton at each O, or a hydride beside each metal atom, relaxed, undid that and relaxed again, and kept any form that was over 0.04 eV lower with no O–O or metal–metal bond. A wider search can still find lower ones. A sputtered or ALD film isn't made so, and its structure may differ.", "known_errors": "Against PySCF's r²SCAN with all electrons in 11 small molecules, the gradients at In, Ga and Zn were on average 10 to 12% too small with the usual potentials, and 2 to 4% with semicore ones, which free the next s and p shells. With either they were about 4% too small at O, and 3% too large at H. In four cells of amorphous InGaZnO₄, semicore potentials raised In's by 10%, Ga's by 9% and Zn's by 4%. No value here is corrected for that. In five defects' cells with the usual potentials, a cutoff of 600 eV or four k-points moved an element's in r²SCAN by under 1% on average. No larger cell was tried, and no second code has repeated a film.", "lab_check": "Against seven measured couplings of Zn, Ga and O in crystalline oxides and hydroxides, r²SCAN's median miss was 20%, which misses our bar of 15%, LAK's 20% and HSE06's 18%. r²SCAN's were 20 to 26% too small at three Ga, 43% at the one Zn, and up to 17% too large at three O. With semicore potentials, which we tried afterwards, its median miss was 18%. We found none at In or H, or in a film.", "series": "Quadrupole couplings: added H atoms in amorphous In–Ga–Zn oxide (In:Ga:Zn = 2:3:1)", "cell": {"name": "cell 1, site 167", "atoms_with_no_defect": "In24 Ga36 Zn12 O102", "side_Å": 13.03, "film's_density_g/cm³": 5.81}, "charge": "−1", "hydrogen_is": "H on metal", "atoms_within_4_Å_of_the_defect_or_described_below,_by_their_numbers_in_this_cell,_xyz_in_Å": "H 174: 0.00 0.00 0.00; Ga 50: -0.55 0.10 -1.43; Ga 56: -0.86 -0.58 1.62; O 145: -0.03 -2.10 1.13; O 159: 0.18 0.81 2.36; O 129: -2.18 0.67 1.09; O 122: 0.53 1.23 -2.28; O 114: 2.46 -1.29 -0.53; O 126: -0.49 -1.62 -2.32; O 93: -2.45 0.48 -1.54; Ga 55: -1.15 2.20 1.81; O 120: 0.43 3.14 1.33; Ga 46: 2.10 2.43 1.56; O 167: 3.19 0.94 1.68; In 22: -1.24 -3.55 0.10; Zn 70: 3.51 -0.90 1.12; Zn 65: 2.22 -3.15 -0.26; O 111: -1.76 -1.00 3.31; Zn 69: 1.14 -2.65 2.60; O 147: -2.78 -2.50 -1.07", "about_this_form": ["This form came from a search for H on metal, which usually isn't the lowest at this charge: in r²SCAN a hydroxyl beside a metal–metal bond is often lower.", "The film doesn't go back once this defect is undone, so its changes include a lasting rearrangement."], "nuclei": [{"nucleus": "²H of atom 174", "is": "an H on metal", "neighbours_(and_how_many_O_each_metal_has)": "Ga at 1.54 Å (3 O), Ga at 1.92 Å (4 O); nearest O at 2.38 and 2.50 Å", "C_Q_MHz": {"r²SCAN": 0.096, "LAK": 0.1, "HSE06": 0.097}, "η": {"r²SCAN": 0.17, "LAK": 0.16, "HSE06": 0.17}}, {"nucleus": "¹⁷O of atom 111", "is": "the most changed O within 4 Å", "neighbours_(and_how_many_O_each_metal_has)": "Ga at 1.95 Å (4 O), In at 2.22 Å (5 O), In at 2.25 Å (6 O), In at 2.47 Å (5 O)", "from_the_defect_Å": 3.87, "in_the_perfect_film": "In at 2.05 Å (4 O), In at 2.15 Å (6 O), In at 2.21 Å (5 O)", "moved_from_there_Å": 0.26, "in_the_perfect_film_in_r²SCAN": {"C_Q_MHz": 5.44, "η": 0.7}, "C_Q_MHz": {"r²SCAN": 2.54, "LAK": 2.41, "HSE06": 2.67}, "η": {"r²SCAN": 0.46, "LAK": 0.41, "HSE06": 0.53}}, {"nucleus": "⁷¹Ga of atom 50", "is": "the nearest metal to an H on metal", "neighbours": "O at 1.78, 1.94 and 1.95 Å; H at 1.54 Å; nearest metal Ga at 3.08 Å", "from_the_defect_Å": 1.54, "in_the_perfect_film": "O at 1.78, 1.80, 1.90 and 1.92 Å; nearest metal Ga at 2.94 Å", "moved_from_there_Å": 0.3, "in_the_perfect_film_in_r²SCAN": {"C_Q_MHz": 22.4, "η": 0.77}, "C_Q_MHz": {"r²SCAN": -26.1, "LAK": -25.8, "HSE06": -26.9}, "η": {"r²SCAN": 0.88, "LAK": 0.88, "HSE06": 0.89}}], "other_atoms_within_4_Å": {"columns": "the atom (and its neighbours), its distance from the defect in Å, C_Q in MHz in the perfect film in r²SCAN, the same here in r²SCAN, LAK and HSE06, and η here in r²SCAN", "rows": ["Ga 56 (4 O and 1 H, was 5 O) 1.92 16.2 -26.2 -26.5 -27.5 0.18", "O 145 (InGaZn, was InGaZn2) 2.38 4.28 6.08 5.84 6.22 0.03", "O 159 (InGa2, was InGa3) 2.50 -2.59 2.62 2.44 2.71 0.28", "O 129 (InGa2, was Ga3) 2.52 5.14 2.66 2.63 2.66 0.51", "O 122 (Ga2) 2.65 -5.10 -5.21 -4.83 -5.46 0.61", "O 114 (GaZn2, was Ga2Zn) 2.83 4.23 -4.21 -4.03 -4.34 0.97", "O 126 (Ga3) 2.87 5.08 5.40 5.06 5.61 0.42", "O 93 (Ga3) 2.94 6.63 6.91 6.64 7.07 0.50", "Ga 55 (5 O) 3.07 -21.2 20.0 19.9 20.6 0.74", "O 120 (Ga2Zn) 3.43 4.69 5.05 4.53 5.30 0.77", "Ga 46 (4 O, was 5 O) 3.57 -17.0 -25.9 -26.1 -27.2 0.35", "O 167 (InGa2Zn) 3.72 3.57 3.35 3.18 3.41 0.72", "In 22 (6 O, was 5 O) 3.76 -258 -272 -268 -286 0.65", "Zn 70 (4 O) 3.79 -26.3 12.0 12.3 12.3 0.46", "Zn 65 (4 O, was 5 O) 3.86 -16.8 -25.9 -26.1 -27.0 0.83", "Zn 69 (4 O) 3.88 25.6 23.5 24.0 24.0 0.24", "O 147 (In2Ga) 3.89 4.51 4.08 3.85 4.24 0.69"]}, "run_times": ["r²SCAN ground state, with core levels and field gradients, in VASP, 2 runs (174 to 175 atoms): 530 to 690 s each on 16 vCPUs (AMD EPYC).", "LAK ground state, with core levels and field gradients, in VASP (175 atoms): 1,309 s on 16 vCPUs (AMD EPYC).", "HSE06 ground state, with core levels and field gradients, in VASP (175 atoms): 4,672 s on 16 vCPUs (AMD EPYC)."]}